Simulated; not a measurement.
{"formula": "Sr2GaAlS5", "space_group": "Cmc2_1", "property": "Raman spectrum", "method": {"name": "harmonic modes at Γ, from force constants, Born charges and Raman tensors by perturbation theory in r²SCAN, with Placzek's formula for a powder's areas at 532 nm and 300 K, off resonance", "program": "The DFT code, with our own scripts for the modes, their symmetries and their areas", "known_error": "In our tests on 40 insulators, half of 110 measured Raman lines were met within 1.4%, and nine in ten within 7%; the line of largest area was the one that is measured strongest in 8 of 10 crystals (whose spectra we took from memory), and no efficiency was set against a measured one."}, "notes": ["Strongest means of largest area. Widths aren't calculated, and a narrow line may stand taller.", "Only a few kinds of bond are examined in naming a mode's motion, so it may also stretch others.", "Stability away from Γ wasn't calculated.", "The remaining notes are on the crystal's structure and ground state.", "The gap in r²SCAN is typically 20 to 30% too narrow, by our tests."], "caution": "Some of these results are doubtful; see the notes after them.", "values": {"lines_allowed_by_symmetry": 51, "strongest_line_cm-1": 326, "strongest_line_percent_of_area": 23, "strongest_line_efficiency_1e-9_per_cm_per_sr": 290, "total_efficiency_1e-9_per_cm_per_sr": 1300, "lines": [{"frequency_cm-1": 49, "symmetry": "A2", "area_percent_of_strongest": null, "kinetic_energy_and_motion": "S 76%, Ga 19%"}, {"frequency_cm-1": 60, "symmetry": "A1", "area_percent_of_strongest": 4, "kinetic_energy_and_motion": "Sr 46%, S 36%"}, {"frequency_cm-1": 68, "symmetry": "B2", "area_percent_of_strongest": "<1", "kinetic_energy_and_motion": "Sr 84%"}, {"frequency_cm-1": 71, "symmetry": "A1", "area_percent_of_strongest": 4, "kinetic_energy_and_motion": "Sr 60%, Ga 19%, S 18%"}, {"frequency_cm-1": 71, "symmetry": "B1", "area_percent_of_strongest": 4, "kinetic_energy_and_motion": "S 54%, Sr 25%, Ga 21%"}, {"frequency_cm-1": 74, "symmetry": "A2", "area_percent_of_strongest": 3, "kinetic_energy_and_motion": "Sr 73%, S 22%"}, {"frequency_cm-1": 81, "symmetry": "A1", "area_percent_of_strongest": 13, "kinetic_energy_and_motion": "S 42%, Ga 38%, Sr 18%"}, {"frequency_cm-1": 87, "symmetry": "B2", "area_percent_of_strongest": 3, "kinetic_energy_and_motion": "S 46%, Sr 33%, Ga 18%"}, {"frequency_cm-1": 90, "symmetry": "A2", "area_percent_of_strongest": 6, "kinetic_energy_and_motion": "Sr 47%, Ga 24%, S 22%"}, {"frequency_cm-1": 97, "symmetry": "A1", "area_percent_of_strongest": 8, "kinetic_energy_and_motion": "Sr 67%, S 25%"}, {"frequency_cm-1": 99, "symmetry": "A2", "area_percent_of_strongest": 4, "kinetic_energy_and_motion": "S 40%, Sr 40%, Ga 15%"}, {"frequency_cm-1": 100, "symmetry": "B2", "area_percent_of_strongest": 8, "kinetic_energy_and_motion": "Sr 46%, Ga 33%, S 20%"}, {"frequency_cm-1": 103, "symmetry": "B1", "area_percent_of_strongest": 3, "kinetic_energy_and_motion": "Sr 83%"}, {"frequency_cm-1": 107, "symmetry": "B1", "area_percent_of_strongest": 11, "kinetic_energy_and_motion": "S 58%, Ga 34%"}, {"frequency_cm-1": 110, "symmetry": "B2", "area_percent_of_strongest": "<1", "kinetic_energy_and_motion": "S 51%, Sr 18%, Ga 18%"}, {"frequency_cm-1": 120, "symmetry": "A2", "area_percent_of_strongest": 4, "kinetic_energy_and_motion": "Al 37%, S 37%, Ga 17%"}, {"frequency_cm-1": 121, "symmetry": "A1", "area_percent_of_strongest": 1, "kinetic_energy_and_motion": "S 46%, Sr 31%"}, {"frequency_cm-1": 124, "symmetry": "B2", "area_percent_of_strongest": 5, "kinetic_energy_and_motion": "Sr 65%, S 22%"}, {"frequency_cm-1": 127, "symmetry": "B1", "area_percent_of_strongest": 7, "kinetic_energy_and_motion": "Al 37%, S 35%, Sr 28%"}, {"frequency_cm-1": 136, "symmetry": "A1", "area_percent_of_strongest": "<1", "kinetic_energy_and_motion": "S 52%, Sr 40%"}, {"frequency_cm-1": 147, "symmetry": "B2", "area_percent_of_strongest": 5, "kinetic_energy_and_motion": "S 47%, Al 27%, Sr 24%"}, {"frequency_cm-1": 157, "symmetry": "B2", "area_percent_of_strongest": 1, "kinetic_energy_and_motion": "S 49%, Sr 26%, Ga 21%"}, {"frequency_cm-1": 162, "symmetry": "A1", "area_percent_of_strongest": 9, "kinetic_energy_and_motion": "Sr 52%, S 34%"}, {"frequency_cm-1": 174, "symmetry": "A1", "area_percent_of_strongest": 3, "kinetic_energy_and_motion": "S 57%, Ga 21%, Sr 19%"}, {"frequency_cm-1": 177, "symmetry": "B2", "area_percent_of_strongest": 6, "kinetic_energy_and_motion": "S 48%, Sr 37%"}, {"frequency_cm-1": 191, "symmetry": "B1", "area_percent_of_strongest": 19, "kinetic_energy_and_motion": "S 91%"}, {"frequency_cm-1": 196, "symmetry": "A2", "area_percent_of_strongest": 3, "kinetic_energy_and_motion": "S 85%"}, {"frequency_cm-1": 208, "symmetry": "A2", "area_percent_of_strongest": "<1", "kinetic_energy_and_motion": "S 80%"}, {"frequency_cm-1": 210, "symmetry": "B1", "area_percent_of_strongest": 2, "kinetic_energy_and_motion": "S 82%, Sr 15%"}, {"frequency_cm-1": 215, "symmetry": "A1", "area_percent_of_strongest": 2, "kinetic_energy_and_motion": "S 82%"}, {"frequency_cm-1": 223, "symmetry": "B1", "area_percent_of_strongest": "<1", "kinetic_energy_and_motion": "S 58%, Al 40%; stretches Al–S"}, {"frequency_cm-1": 224, "symmetry": "B2", "area_percent_of_strongest": 1, "kinetic_energy_and_motion": "S 82%"}, {"frequency_cm-1": 229, "symmetry": "A2", "area_percent_of_strongest": "<1", "kinetic_energy_and_motion": "S 63%, Al 34%; stretches Al–S"}, {"frequency_cm-1": 242, "symmetry": "A1", "area_percent_of_strongest": 4, "kinetic_energy_and_motion": "S 82%"}, {"frequency_cm-1": 245, "symmetry": "B2", "area_percent_of_strongest": 1, "kinetic_energy_and_motion": "S 87%"}, {"frequency_cm-1": 260, "symmetry": "B2", "area_percent_of_strongest": 2, "kinetic_energy_and_motion": "S 88%"}, {"frequency_cm-1": 275, "symmetry": "A1", "area_percent_of_strongest": 6, "kinetic_energy_and_motion": "S 92%"}, {"frequency_cm-1": 301, "symmetry": "A1", "area_percent_of_strongest": 36, "kinetic_energy_and_motion": "S 70%, Al 28%; stretches Al–S"}, {"frequency_cm-1": 302, "symmetry": "B2", "area_percent_of_strongest": 12, "kinetic_energy_and_motion": "S 71%, Ga 15%; stretches Ga–S"}, {"frequency_cm-1": 310, "symmetry": "B2", "area_percent_of_strongest": 8, "kinetic_energy_and_motion": "S 93%"}, {"frequency_cm-1": 318, "symmetry": "A1", "area_percent_of_strongest": 13, "kinetic_energy_and_motion": "S 80%"}, {"frequency_cm-1": 326, "symmetry": "A1", "area_percent_of_strongest": 100, "kinetic_energy_and_motion": "S 86%; stretches Ga–S"}, {"frequency_cm-1": 327, "symmetry": "B2", "area_percent_of_strongest": 2, "kinetic_energy_and_motion": "S 96%"}, {"frequency_cm-1": 334, "symmetry": "B1", "area_percent_of_strongest": 14, "kinetic_energy_and_motion": "S 74%, Ga 26%; stretches Ga–S"}, {"frequency_cm-1": 334, "symmetry": "A2", "area_percent_of_strongest": "<1", "kinetic_energy_and_motion": "S 75%, Ga 25%; stretches Ga–S"}, {"frequency_cm-1": 351, "symmetry": "A1", "area_percent_of_strongest": 17, "kinetic_energy_and_motion": "S 45%, Al 36%, Ga 18%; stretches Al–S and Ga–S"}, {"frequency_cm-1": 380, "symmetry": "A1", "area_percent_of_strongest": 26, "kinetic_energy_and_motion": "S 70%, Ga 28%; stretches Ga–S"}, {"frequency_cm-1": 383, "symmetry": "B2", "area_percent_of_strongest": 5, "kinetic_energy_and_motion": "Al 49%, S 43%; stretches Al–S"}, {"frequency_cm-1": 403, "symmetry": "B2", "area_percent_of_strongest": 11, "kinetic_energy_and_motion": "S 62%, Ga 25%; stretches Ga–S"}, {"frequency_cm-1": 418, "symmetry": "A1", "area_percent_of_strongest": 29, "kinetic_energy_and_motion": "Al 53%, S 45%; stretches Al–S"}, {"frequency_cm-1": 424, "symmetry": "B2", "area_percent_of_strongest": 4, "kinetic_energy_and_motion": "S 47%, Al 45%; stretches Al–S"}], "optical_modes_by_where_symmetry_allows_them": {"Raman": "9A2", "Raman and infrared": "17A1 + 8B1 + 17B2"}, "mean_electronic_permittivity": 5.15}, "structure": {"cell": {"a": 3.729, "b": 17.856, "c": 12.011}, "sites": [["Sr", "4a", 0, 0.1155, 0], ["Sr", "4a", 0, 0.1249, 0.3768], ["Ga", "4a", 0, 0.4378, 0.232], ["Al", "4a", 0, 0.2247, 0.6558], ["S", "4a", 0, 0.045, 0.6249], ["S", "4a", 0, 0.2848, 0.0244], ["S", "4a", 0, 0.3125, 0.2875], ["S", "4a", 0, 0.3494, 0.6849], ["S", "4a", 0, 0.4955, 0.3961]], "relaxed_in": "r²SCAN", "starting_structure": "a calculated one from the Alexandria database"}, "ground_state": {"method": "r²SCAN", "program": "dft", "energy_above_hull_meV_per_atom": 82, "magnetic_order": "none"}, "notes_on_the_results": {"notes": ["Its lines under 50 cm⁻¹ aren't counted among the strongest, in the shares or in the efficiencies. They lie close to the laser's own line, and their areas go nearly as the inverse square of an unsure frequency. As calculated, and in percent of the strongest line above 50 cm⁻¹, the area is 21 at 49 cm⁻¹.", "In the vibration at 326 cm⁻¹, with the largest move of an atom taken as 0.1 Å, the first-order changes of length include −0.01 to +0.09 Å for Ga–S (2.22 to 2.33 Å long, and changing most at 2.33), −0.05 to 0.00 Å for Al–S (2.25 to 2.53 Å long, and changing most at 2.45) and −0.08 to +0.03 Å for Sr–S (2.97 to 3.52 Å long, and changing most at 3.30).", "For the three strongest lines above 50 cm⁻¹, the sites with at least 15% of the kinetic energy are: S1 (42%) and S3 (33%) in the A1 line at 326 cm⁻¹; S3 (38%) and Al (28%) in the A1 line at 301 cm⁻¹; Al (53%) and S4 (42%) in the A1 line at 418 cm⁻¹. An element's sites are numbered in the structure's order.", "With a least direct gap of only 2.59 eV in r²SCAN, the Raman strengths are rough, and in our test a gap of 1.2 eV gave ZnO the wrong strongest line. They grow fast as a gap narrows, so any error in the gap shows in them, and a laser of 2.33 eV that is near the real gap, or above it, gives other strengths, by resonance.", "Polar modes are given at their transverse frequencies, with only the Raman area that is scattered within about 15 cm⁻¹ of those. Their longitudinal and oblique waves scatter at other frequencies, up to 449 cm⁻¹, and are left out of the lines, the total and the shares."]}, "run_times": {"this_property": ["r²SCAN DFPT Γ-point phonons, permittivity and Born charges with their ground state (18 atoms, 81 k-points, further k-points of its own for the field's response): 2.0 min on 16 vCPUs (Intel Xeon).", "r²SCAN DFPT Raman tensors and χ⁽²⁾ with their ground state (18 atoms, 24 k-points, 192-point k-mesh for the density and further k-points of its own for the field's response): 2.8 min on 16 vCPUs (AMD EPYC).", "Together these used 77 vCPU-minutes."]}}